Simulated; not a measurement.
{"formula": "Sr3CoRuO6", "space_group": "C2/c", "property": "electronic permittivity and Born charges", "method": {"name": "HSE06 perturbation theory, with the ions held, on the structure from r²SCAN+U (U = 2.3 eV on Co), in its magnetic order and averaged over that order's domains", "program": "dft", "known_error": "In our tests of HSE06 on 15 magnetic insulators, beside four in which it gave no value or didn't finish, the electronic permittivity was typically 6% from the measured one, and no crystal's mean error was much over 10%, except in two compounds of Eu, whose values were 20 and 51% too high, but no tested crystal had a moment on a 4d or 5d metal."}, "notes": ["The indices and the reflectance, at normal incidence, hold well below the gap and above the vibrations, and the polarisability is by Clausius and Mossotti's relation. A single permittivity is a mean over directions, and the single index and the reflectance follow from the mean electronic permittivity. The principal indices are listed lowest first, and the birefringence is their spread.", "Tensors have x along a and y in the plane of a and b, and a Born tensor is that of the atom at its site's listed position, with a row for each direction of the field. An element's sites are numbered in the structure's order.", "The structure's stability wasn't tested in HSE06.", "The remaining notes are on the crystal's structure and ground state.", "r²SCAN+U can choose the wrong magnetic order, or give one to a crystal that really has none.", "With a U, an order of the d orbitals can distort a crystal far more than it really does."], "caution": "Some of these results are doubtful; see the notes after them.", "values": {"electronic_permittivity": 4.32, "refractive_index": 2.08, "principal_refractive_indices": [2.005, 2.029, 2.195], "birefringence": 0.189, "reflectance_below_the_gap": 0.123, "electronic_polarisability_Å3_per_formula_unit": 18.7, "electronic_permittivity_tensor": [[4.63, 0, 0.31], [0, 4.02, 0], [0.31, 0, 4.31]], "born_charges_e": [{"site": "Sr1", "mean": 2.65, "tensor": [[2.75, 0, -0.39], [0, 2.68, 0], [-0.4, 0, 2.51]]}, {"site": "Sr2", "mean": 2.66, "tensor": [[2.34, 0.19, -0.19], [0.24, 2.88, 0.31], [-0.16, 0.22, 2.76]]}, {"site": "Co", "mean": 1.7, "tensor": [[2.3, 0, 0.68], [0, 1.22, 0], [0.77, 0, 1.58]]}, {"site": "Ru", "mean": 3.89, "tensor": [[5.09, -0.76, 0.67], [-0.6, 3.02, 0.34], [0.67, 0.43, 3.55]]}, {"site": "O1", "mean": -2.37, "tensor": [[-3.18, 0.76, 0.25], [0.7, -2.03, -0.21], [0.24, -0.34, -1.9]]}, {"site": "O2", "mean": -2.21, "tensor": [[-2.17, -0.37, -0.44], [-0.44, -2.62, -0.24], [-0.5, -0.25, -1.83]]}, {"site": "O3", "mean": -2.2, "tensor": [[-2.06, -0.04, -0.11], [-0.12, -1.7, 0.48], [-0.11, 0.44, -2.85]]}]}, "structure": {"cell": {"a": 9.116, "b": 9.638, "c": 6.794, "beta": 92.68}, "sites": [["Sr", "4e", 0, 0.1148, 0.25], ["Sr", "8f", 0.1832, 0.4323, 0.3897], ["Co", "4e", 0, 0.7637, 0.25], ["Ru", "4c", 0.25, 0.25, 0], ["O", "8f", 0.0695, 0.3484, 0.0544], ["O", "8f", 0.1224, 0.0868, 0.9082], ["O", "8f", 0.2145, 0.3141, 0.7142]], "relaxed_in": "r²SCAN+U (U = 2.3 eV on Co)", "starting_structure": "a calculated one from the Materials Project"}, "ground_state": {"method": "r²SCAN+U", "program": "dft", "energy_above_hull_meV_per_atom": 0, "magnetic_order": "antiferromagnetic"}, "notes_on_the_results": {"notes": ["Where the gap without exact exchange is narrow or closed, as it is here, HSE06's electronic permittivity can be far off.", "The remaining notes are on the crystal's structure and ground state.", "The crystal's relaxation began in space group R-3c with 22 atoms in the primitive cell, and didn't keep that symmetry.", "The crystal has moments on Ru, which has no U, and in our tests on such compounds the gap in r²SCAN+U was typically a third of HSE06's.", "The ground state leaves out spin–orbit coupling, which is strong on Ru, and can change or remove the moments, and with them the order and any gap."]}, "run_times": {"this_property": ["HSE06 single point (44 atoms, 18 k-points, spin-polarised): 54 min on 16 vCPUs (AMD EPYC).", "HSE06 DFPT permittivity and Born charges with their ground state (44 atoms, 18 k-points, further k-points of its own for the field's response, spin-polarised): 26 min on 32 vCPUs (AMD EPYC).", "Together these used 28 vCPU-hours."]}}